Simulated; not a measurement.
{"material": "amorphous Y₂Zr₂O₇ on monolayer WSe₂", "family": "amorphous insulators on monolayer channels", "design": {"channel": "WSe2", "host": "Zr", "guest": "Y", "share": 0.5, "nitrogen": 0}, "what": "one periodic stack of amorphous Y₂Zr₂O₇ and monolayer WSe₂, with two interfaces", "formula": "W12Y22Zr22H8O81Se24", "method": "A stack is periodic, with one perfect trigonal prismatic sheet of 12 formula units between the two faces of a film of the insulator. The film was melted and quenched alone by the learned potential PET-MAD, with every mass set to 25 u, and four hydrogens on each face, which extra anions balance (two H₂O in an oxide). Restraints kept it within 21 Å, the anions apart, and each hydrogen on an anion near its face. That potential, with D3's dispersion, laid the sheet on the film and set the stack's height. Then r²SCAN+rVV10 relaxed its atoms for up to about eight steps at Γ, and r²SCAN at one other k-point lined up the sheet and the film's middle by the potentials at their atoms. The insulator's edges are medians over 6 cells of the glass alone, which PET-MAD quenched and r²SCAN relaxed. They are from PBE0 with 1/ε∞ of exact exchange, in one snapshot of PET-MAD's zero-point and 300 K vibrations. The sheet is cut from the 2H crystal, as r²SCAN+rVV10 relaxes that. Its edges are the free sheet's in HSE06, each moved as spin–orbit coupling moves r²SCAN's. The code is our DFT code, but for the crystal, the spin–orbit shifts and the glass's ε∞, which are VASP's.", "check_against_measurements": {"summary": "This method failed its check, against 20 barriers for holes by photoemission on MoS₂ and WS₂ of one or more layers. A change of insulator was 1.31 eV off (root mean square), where 0.5 was allowed and predicting no change gives 1.28. The values were 1.0 eV off, and the worst, one each of TiO₂ and ZnO, 2.5 eV. Three changes of channel on silica were 0.95 eV off, against 0.57. Six conduction edges by internal photoemission were from 0.4 eV too low to 1.4 eV too high. These figures are from before hydrogen was tethered to the anions in the melt. The channel's gap, which the barrier for electrons subtracts, is unchecked, as are the density, the permittivity and the bonds.", "properties": {}}, "caveats": ["The barriers rest on the dipoles of the film's faces, which the potential and the assumed amount of hydrogen set, and the standard errors leave that out. The potential feels no long-range field, and nothing keeps a film unpolarised. So a stack's barriers are for the film's middle, between faces whose own can differ by 2 eV. An insulator that is grown on a sheet may meet it quite differently, and its screening of the sheet's gap isn't included.", "A stack has a gap if r²SCAN gives it over 0.3 eV at its one k-point. The others are averaged in, and the mean is unsound if they are the majority.", "By our own rule, a cell is partly crystallised if its cations' strongest Bragg peak is over half a perfect crystal's. Glassy ones have 0.15 to 0.4 of it, and some lie between.", "The hybrid's gaps of these glasses can miss those of real films by about 2 eV either way. Silica's is 9.9 eV against a measured 8.9 (Afanas'ev and Stesmans, 2000).", "The quick quench leaves defects in some films, such as molecules of water, or silicon with under four anions."], "this_stack": {"electron_barrier_ev": 1.284, "hole_barrier_ev": 2.678, "r2scan_gap_at_one_k_point_ev": 2.232}, "mean_of_all_stacks": {"electron_barrier_ev": 1.935, "hole_barrier_ev": 2.029, "percent_with_a_gap": 100.0}, "partly_crystallised": false, "strongest_bragg_peak_of_the_cations": 0.305, "closest_pair_across_without_hydrogen": {"atoms": "Se–O", "angstrom": 3.01}, "hydrogens_on_no_anion": 0, "oxygens_with_two_or_more_hydrogens": 0, "quench_ps": 13.8, "structure_from_learned_potential": {"lattice_angstrom": [[11.424, 0.0, 0.0], [-5.712, 9.894, 0.0], [0.0, 0.0, 24.983]], "sites_fractional": [["W", 0.1493, 0.6449, 0.0696], ["Se", 0.8173, 0.3127, 0.0029], ["Se", 0.8166, 0.3121, 0.1358], ["W", 0.3163, 0.9783, 0.0692], ["Se", 0.983, 0.6458, 0.0028], ["Se", 0.9832, 0.6462, 0.1363], ["W", 0.1491, 0.1442, 0.0687], ["Se", 0.8168, 0.8119, 0.0022], ["Se", 0.8152, 0.8119, 0.1359], ["W", 0.3151, 0.4786, 0.069], ["Se", 0.9828, 0.1451, 0.0022], ["Se", 0.9815, 0.144, 0.1346], ["W", 0.4837, 0.8127, 0.0694], ["Se", 0.15, 0.4799, 0.0021], ["Se", 0.149, 0.4778, 0.1356], ["W", 0.4847, 0.3117, 0.0687], ["Se", 0.1496, 0.978, 0.0024], ["Se", 0.15, 0.9791, 0.136], ["W", 0.6511, 0.6459, 0.0691], ["Se", 0.3169, 0.3119, 0.0024], ["Se", 0.3183, 0.3122, 0.1338], ["W", 0.8155, 0.9776, 0.0688], ["Se", 0.4835, 0.6452, 0.0041], ["Se", 0.4825, 0.6447, 0.1357], ["W", 0.6501, 0.1454, 0.0691], ["Se", 0.3156, 0.8107, 0.0031], ["Se", 0.3173, 0.8122, 0.1356], ["W", 0.8169, 0.4792, 0.0696], ["Se", 0.4829, 0.144, 0.0027], ["Se", 0.4836, 0.1455, 0.1355], ["W", 0.9827, 0.8125, 0.0695], ["Se", 0.6506, 0.4784, 0.0027], ["Se", 0.6497, 0.4794, 0.1352], ["W", 0.9835, 0.3127, 0.0689], ["Se", 0.6497, 0.9784, 0.0025], ["Se", 0.6499, 0.9791, 0.1359], ["Zr", 0.3086, 0.4285, 0.5412], ["O", 0.5135, 0.789, 0.4636], ["O", 0.5486, 0.2878, 0.354], ["O", 0.2438, 0.8167, 0.259], ["O", 0.402, 0.8466, 0.5552], ["O", 0.8486, 0.0644, 0.2847], ["O", 0.8054, 0.5107, 0.5667], ["Y", 0.6814, 0.7665, 0.4285], ["Y", 0.3561, 0.2367, 0.6513], ["O", 0.4667, 0.9417, 0.9012], ["Y", 0.0643, 0.8071, 0.2868], ["Y", 0.5361, 0.5799, 0.64], ["Y", 0.715, 0.2944, 0.3964], ["O", 0.1201, 0.3202, 0.5631], ["O", 0.1933, 0.0408, 0.2868], ["O", 0.3014, 0.3167, 0.7891], ["O", 0.0237, 0.2735, 0.7339], ["O", 0.2467, 0.4463, 0.3647], ["O", 0.9305, 0.6147, 0.6898], ["Y", 0.8377, 0.7147, 0.5378], ["Zr", 0.0454, 0.0901, 0.2777], ["O", 0.2633, 0.0672, 0.5987], ["O", 0.7924, 0.5122, 0.3609], ["O", 0.0693, 0.5428, 0.4105], ["Zr", 0.5825, 0.0963, 0.8568], ["O", 0.1399, 0.7557, 0.5986], ["O", 0.6618, 0.2699, 0.8937], ["O", 0.8726, 0.4218, 0.7779], ["Zr", 0.8418, 0.9349, 0.653], ["O", 0.9927, 0.5839, 0.2768], ["Zr", 0.8275, 0.2213, 0.7553], ["O", 0.6632, 0.3664, 0.2457], ["Y", 0.9352, 0.099, 0.5249], ["O", 0.6977, 0.7556, 0.6808], ["O", 0.7643, 0.037, 0.7073], ["O", 0.7199, 0.6016, 0.8882], ["O", 0.8897, 0.3017, 0.348], ["O", 0.8619, 0.265, 0.5306], ["Zr", 0.3283, 0.6312, 0.4178], ["Zr", 0.9248, 0.6242, 0.4189], ["O", 0.4757, 0.9338, 0.6856], ["O", 0.2234, 0.3088, 0.6766], ["O", 0.6425, 0.6753, 0.5651], ["Zr", 0.3787, 0.1238, 0.3265], ["O", 0.0925, 0.5643, 0.5319], ["O", 0.2185, 0.5965, 0.791], ["Zr", 0.1448, 0.9542, 0.4355], ["Y", 0.984, 0.5423, 0.6178], ["Y", 0.5854, 0.8247, 0.7363], ["O", 0.9904, 0.6444, 0.847], ["O", 0.9828, 0.2273, 0.4436], ["Zr", 0.4208, 0.5703, 0.31], ["O", 0.4294, 0.3818, 0.5866], ["Y", 0.7455, 0.4412, 0.7164], ["O", 0.5794, 0.2094, 0.4759], ["O", 0.9343, 0.12, 0.6139], ["O", 0.3135, 0.6906, 0.3425], ["Zr", 0.6338, 0.4579, 0.3059], ["O", 0.2855, 0.7673, 0.4493], ["O", 0.1483, 0.262, 0.2364], ["O", 0.681, 0.0831, 0.4027], ["O", 0.38, 0.9668, 0.3675], ["O", 0.4914, 0.9091, 0.7935], ["O", 0.5271, 0.3942, 0.6985], ["O", 0.0062, 0.9778, 0.6981], ["O", 0.3999, 0.6177, 0.5765], ["O", 0.7383, 0.8272, 0.8012], ["O", 0.4619, 0.1378, 0.8076], ["Y", 0.6556, 0.1041, 0.6453], ["O", 0.0398, 0.8022, 0.3757], ["O", 0.9339, 0.8699, 0.5982], ["O", 0.3097, 0.1139, 0.7259], ["O", 0.4951, 0.6255, 0.3862], ["O", 0.844, 0.4323, 0.4617], ["O", 0.7662, 0.8955, 0.5024], ["O", 0.7814, 0.656, 0.452], ["Zr", 0.6253, 0.6459, 0.8341], ["O", 0.4917, 0.682, 0.8791], ["Zr", 0.05, 0.3072, 0.6474], ["O", 0.1474, 0.5179, 0.6561], ["O", 0.2514, 0.5203, 0.2607], ["Zr", 0.7267, 0.3232, 0.5334], ["Y", 0.1986, 0.2689, 0.4182], ["Zr", 0.4069, 0.8744, 0.2964], ["O", 0.6685, 0.9365, 0.6027], ["Y", 0.7829, 0.4652, 0.8594], ["Y", 0.4769, 0.9733, 0.4454], ["Zr", 0.3659, 0.9632, 0.7504], ["O", 0.0522, 0.1451, 0.3524], ["O", 0.3337, 0.3067, 0.4884], ["Y", 0.1122, 0.8998, 0.6471], ["O", 0.7732, 0.9013, 0.3638], ["Y", 0.0757, 0.6538, 0.7643], ["O", 0.58, 0.2108, 0.587], ["Zr", 0.2096, 0.7737, 0.5217], ["O", 0.2326, 0.471, 0.4703], ["O", 0.873, 0.3246, 0.6509], ["O", 0.2353, 0.8471, 0.806], ["Zr", 0.8624, 0.1236, 0.3693], ["O", 0.6403, 0.4601, 0.796], ["Y", 0.1098, 0.1391, 0.7555], ["Zr", 0.4561, 0.296, 0.7738], ["O", 0.6601, 0.2191, 0.7201], ["Y", 0.3234, 0.7456, 0.6401], ["Y", 0.3962, 0.1781, 0.5298], ["Y", 0.3488, 0.7665, 0.8511], ["Y", 0.0907, 0.4874, 0.3257], ["O", 0.2694, 0.1234, 0.3945], ["Y", 0.2858, 0.4894, 0.7425], ["O", 0.4211, 0.6554, 0.6854], ["O", 0.4343, 0.4033, 0.2992], ["Zr", 0.0215, 0.4155, 0.4779], ["O", 0.5351, 0.796, 0.2778], ["O", 0.9229, 0.8811, 0.2632], ["O", 0.9767, 0.0364, 0.8198], ["O", 0.4801, 0.0709, 0.2758], ["O", 0.2975, 0.9832, 0.4871], ["Zr", 0.7354, 0.8521, 0.2874], ["Zr", 0.5699, 0.8026, 0.5456], ["O", 0.7601, 0.1329, 0.8231], ["O", 0.6525, 0.646, 0.2958], ["O", 0.0379, 0.7677, 0.4847], ["O", 0.0669, 0.0484, 0.4714], ["O", 0.2134, 0.818, 0.7019], ["O", 0.4897, 0.6051, 0.7766], ["H", 0.2177, 0.4308, 0.2445], ["H", 0.6232, 0.2688, 0.2454], ["H", 0.0094, 0.5745, 0.2395], ["H", 0.2273, 0.2776, 0.2163], ["H", 0.0155, 0.7306, 0.8628], ["H", 0.956, 0.0695, 0.8517], ["H", 0.8313, 0.9073, 0.8085], ["H", 0.5126, 0.6966, 0.917]]}, "structure_after_r2scan": {"lattice_angstrom": [[11.424, 0.0, 0.0], [-5.712, 9.894, 0.0], [0.0, 0.0, 24.983]], "sites_fractional": [["W", 0.1056, 0.5571, 0.0708], ["Se", 0.772, 0.2213, 0.0049], ["Se", 0.7711, 0.2233, 0.1393], ["W", 0.273, 0.8891, 0.0716], ["Se", 0.9371, 0.5562, 0.0042], ["Se", 0.9383, 0.5547, 0.138], ["W", 0.1061, 0.0557, 0.0728], ["Se", 0.7713, 0.7243, 0.0061], ["Se", 0.7718, 0.721, 0.1403], ["W", 0.2711, 0.3883, 0.0726], ["Se", 0.9383, 0.0552, 0.0064], ["Se", 0.9412, 0.059, 0.14], ["W", 0.4387, 0.7223, 0.0724], ["Se", 0.105, 0.3882, 0.005], ["Se", 0.1044, 0.3923, 0.1382], ["W", 0.4387, 0.2217, 0.0714], ["Se", 0.1049, 0.8892, 0.0054], ["Se", 0.1061, 0.8876, 0.1392], ["W", 0.6057, 0.556, 0.0727], ["Se", 0.271, 0.2218, 0.0052], ["Se", 0.2747, 0.2225, 0.1387], ["W", 0.773, 0.8894, 0.074], ["Se", 0.4382, 0.5542, 0.0063], ["Se", 0.4384, 0.5554, 0.1396], ["W", 0.6053, 0.0564, 0.0721], ["Se", 0.2742, 0.7236, 0.0043], ["Se", 0.2712, 0.722, 0.1386], ["W", 0.7711, 0.3882, 0.0712], ["Se", 0.4395, 0.0562, 0.0046], ["Se", 0.4381, 0.0554, 0.1389], ["W", 0.9377, 0.7223, 0.0722], ["Se", 0.6047, 0.3902, 0.0047], ["Se", 0.6044, 0.3874, 0.1382], ["W", 0.9382, 0.2233, 0.0725], ["Se", 0.6077, 0.8897, 0.0063], ["Se", 0.6045, 0.8898, 0.1397], ["Zr", 0.3182, 0.4525, 0.5399], ["O", 0.5213, 0.8103, 0.4612], ["O", 0.5538, 0.3166, 0.3496], ["O", 0.2541, 0.842, 0.2596], ["O", 0.4152, 0.8698, 0.5528], ["O", 0.8603, 0.0962, 0.2838], ["O", 0.8178, 0.5345, 0.5665], ["Y", 0.6928, 0.7927, 0.4267], ["Y", 0.3662, 0.2595, 0.6505], ["O", 0.4859, 0.9452, 0.8977], ["Y", 0.0713, 0.8321, 0.2826], ["Y", 0.5529, 0.603, 0.6361], ["Y", 0.7197, 0.321, 0.3942], ["O", 0.1341, 0.3404, 0.5651], ["O", 0.2022, 0.0675, 0.2852], ["O", 0.3222, 0.3405, 0.7871], ["O", 0.0336, 0.2931, 0.734], ["O", 0.2572, 0.4733, 0.3623], ["O", 0.9446, 0.6359, 0.6872], ["Y", 0.8532, 0.7362, 0.5365], ["Zr", 0.0563, 0.12, 0.2753], ["O", 0.2761, 0.0898, 0.5976], ["O", 0.7938, 0.5395, 0.3624], ["O", 0.0807, 0.5712, 0.4074], ["Zr", 0.5928, 0.1075, 0.8565], ["O", 0.1542, 0.7771, 0.5977], ["O", 0.6721, 0.284, 0.8923], ["O", 0.8786, 0.4397, 0.7768], ["Zr", 0.8556, 0.9581, 0.6507], ["O", 0.9969, 0.611, 0.2789], ["Zr", 0.8373, 0.2414, 0.7549], ["O", 0.7349, 0.4339, 0.2526], ["Y", 0.9479, 0.1276, 0.5228], ["O", 0.7143, 0.7763, 0.6786], ["O", 0.7774, 0.0587, 0.7063], ["O", 0.7215, 0.6095, 0.8903], ["O", 0.9008, 0.3331, 0.3471], ["O", 0.8761, 0.295, 0.5291], ["Zr", 0.3388, 0.6548, 0.417], ["Zr", 0.9379, 0.6533, 0.416], ["O", 0.4889, 0.9517, 0.6841], ["O", 0.2316, 0.3263, 0.6779], ["O", 0.6544, 0.6966, 0.5592], ["Zr", 0.3864, 0.1463, 0.3244], ["O", 0.1055, 0.5881, 0.5296], ["O", 0.2158, 0.6002, 0.7907], ["Zr", 0.1556, 0.9796, 0.4337], ["Y", 0.9986, 0.563, 0.6161], ["Y", 0.6031, 0.8466, 0.7347], ["O", 0.9831, 0.673, 0.8382], ["O", 0.9949, 0.2553, 0.442], ["Zr", 0.4356, 0.606, 0.3081], ["O", 0.4387, 0.4035, 0.5852], ["Y", 0.7594, 0.462, 0.7136], ["O", 0.5896, 0.2363, 0.4738], ["O", 0.9338, 0.1425, 0.612], ["O", 0.3307, 0.7194, 0.342], ["Zr", 0.6439, 0.4921, 0.3057], ["O", 0.2957, 0.7917, 0.4478], ["O", 0.1752, 0.2969, 0.2391], ["O", 0.6917, 0.1126, 0.4011], ["O", 0.3927, 0.9934, 0.3665], ["O", 0.5168, 0.9371, 0.7903], ["O", 0.5411, 0.4177, 0.6964], ["O", 0.0222, 0.006, 0.6953], ["O", 0.413, 0.6409, 0.5762], ["O", 0.7535, 0.8349, 0.7993], ["O", 0.4694, 0.1504, 0.8082], ["Y", 0.6684, 0.1244, 0.6444], ["O", 0.0511, 0.8308, 0.3732], ["O", 0.9481, 0.8939, 0.5963], ["O", 0.3241, 0.1331, 0.724], ["O", 0.5051, 0.6457, 0.3858], ["O", 0.854, 0.4597, 0.4594], ["O", 0.7726, 0.9306, 0.5002], ["O", 0.7987, 0.6897, 0.451], ["Zr", 0.6351, 0.6582, 0.8357], ["O", 0.5198, 0.7002, 0.8888], ["Zr", 0.0598, 0.327, 0.6483], ["O", 0.1607, 0.5374, 0.655], ["O", 0.2676, 0.5603, 0.2582], ["Zr", 0.7375, 0.3485, 0.5316], ["Y", 0.2092, 0.295, 0.4162], ["Zr", 0.4188, 0.9012, 0.2952], ["O", 0.6716, 0.947, 0.6046], ["Y", 0.7902, 0.4804, 0.8583], ["Y", 0.4884, 0.9978, 0.4441], ["Zr", 0.3816, 0.9809, 0.7499], ["O", 0.0625, 0.1707, 0.3509], ["O", 0.3437, 0.331, 0.4869], ["Y", 0.1267, 0.9214, 0.6468], ["O", 0.783, 0.9327, 0.3632], ["Y", 0.0883, 0.674, 0.7633], ["O", 0.594, 0.2333, 0.5851], ["Zr", 0.2223, 0.7995, 0.5203], ["O", 0.2406, 0.4926, 0.4689], ["O", 0.8837, 0.3481, 0.6529], ["O", 0.2588, 0.8568, 0.8047], ["Zr", 0.874, 0.1541, 0.3679], ["O", 0.6451, 0.482, 0.7953], ["Y", 0.1243, 0.1623, 0.7547], ["Zr", 0.47, 0.3082, 0.7719], ["O", 0.6661, 0.2373, 0.7198], ["Y", 0.3393, 0.7657, 0.6389], ["Y", 0.4071, 0.2028, 0.5284], ["Y", 0.3844, 0.7698, 0.8433], ["Y", 0.1035, 0.5169, 0.322], ["O", 0.2803, 0.149, 0.3928], ["Y", 0.2995, 0.5106, 0.7427], ["O", 0.4377, 0.6718, 0.6854], ["O", 0.4472, 0.4394, 0.2892], ["Zr", 0.0299, 0.443, 0.474], ["O", 0.546, 0.8219, 0.2766], ["O", 0.9312, 0.9094, 0.261], ["O", 0.9872, 0.0576, 0.8178], ["O", 0.4919, 0.0975, 0.2747], ["O", 0.3093, 0.008, 0.4856], ["Zr", 0.7483, 0.8845, 0.2865], ["Zr", 0.5817, 0.8263, 0.5433], ["O", 0.7745, 0.1535, 0.8224], ["O", 0.6679, 0.6806, 0.3001], ["O", 0.0509, 0.7922, 0.4826], ["O", 0.0769, 0.073, 0.4698], ["O", 0.2269, 0.8382, 0.7006], ["O", 0.4832, 0.6569, 0.7886], ["H", 0.2369, 0.4782, 0.2371], ["H", 0.685, 0.3397, 0.2413], ["H", 0.9087, 0.5441, 0.2641], ["H", 0.2701, 0.3312, 0.2481], ["H", 0.0184, 0.7569, 0.8575], ["H", 0.9525, 0.0907, 0.8454], ["H", 0.8451, 0.9164, 0.806], ["H", 0.5517, 0.7282, 0.9248]]}, "definitions": "The barrier for holes is the channel's valence edge less the insulator's, and that for electrons is the insulator's conduction edge less the channel's. By our own rule, the glass's valence edge passes over one filled level for every 20 anions, which in oxides usually puts it 0.2 to 0.7 eV under the highest, and with nitrogen can put it further. Its conduction edge passes over up to as many empty levels that are spread over fewer than ten atoms.", "run_times": ["r²SCAN and HSE06 on the channel in our DFT code, 2 runs (3 to 12 atoms): 24 to 45 s each on 16 vCPUs (AMD EPYC, Intel Xeon).", "melt, quench and vibrations of the glass with PET-MAD, 6 runs (99 atoms): 1,968 to 2,516 s each on 4 vCPUs (AMD EPYC).", "r²SCAN relaxation of the glass in our DFT code, 6 runs (99 atoms): 97 to 996 s each on 16 vCPUs (AMD EPYC, Intel Xeon).", "levels of the glass in our DFT code, once with HSE06 and twice with dielectric-dependent PBE0, 6 runs (99 atoms): 216 to 471 s each on 16 vCPUs (AMD EPYC, Intel Xeon).", "melt and quench of the film with PET-MAD, 16 runs (133 atoms): 1,495 to 4,224 s each on 4 vCPUs (AMD EPYC).", "relaxation of the sheet on the film with PET-MAD and D3, 16 runs (169 atoms): 485 to 996 s each on 4 vCPUs (AMD EPYC).", "r²SCAN+rVV10 relaxation of the stack in our DFT code, 16 runs (169 atoms): 69 to 184 s each on 16 vCPUs (AMD EPYC, Intel Xeon)."]}